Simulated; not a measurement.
{"material": "TiAl₂ on ZnTe(110)", "family": "metallic compounds on III–V and II–VI semiconductors", "design": {"semiconductor": "ZnTe", "face": "(110)", "contact": "TiAl2"}, "name": "TiAl₂ on ZnTe(110)", "semiconductor": "ZnTe", "semiconductor_face": "(110)", "contact": "TiAl2", "contact_structure": "relaxed from COD 1528043", "contact_space_group": "Cmmm", "spin": "none, so any magnetic order is left out", "terminating_element": null, "segregated_element": null, "method": "Periodic cells of alternating semiconductor and contact, each with two interfaces and its own orientation of the contact, which takes the strain. The learned potential PET-MAD chose each cell's endings and arrangement. Our DFT code then relaxed all but the semiconductor's middle in r²SCAN (PAW, 480 eV). A barrier joins r²SCAN's Fermi level to the bulk's HSE06 band edges through the electrostatic potential in that middle, with spin–orbit coupling in the valence edge. It and the interface energy are means of the cell's two interfaces. The interface energy is against the bulk semiconductor and the strained contact, whose strain energy is the learned potential's, at the chemical potentials given, which are in the middle of any range that is left free, and against the pure element for any added atoms. That with no reservoir has each cell at the potentials that favour it least, of those that the two crystals allow. A relaxation has settled once its forces are under 0.12 eV/Å and the next step promises under 0.03 eV, or once they are under 0.35 eV/Å and two steps have gained under 0.03 eV.", "check_against_measurements": {"summary": "This method failed its comparison with measurements on such contacts. Against 47 published barriers of cleanly laid contacts on III–V crystals, nearly all pure metals and two on an antimony-covered face, it was 0.30 eV off (root mean square), and 0.19 eV too low on average. The difference between two contacts on one crystal was 0.22 eV off, which is worse than the 0.17 eV of predicting none, though the difference between two semiconductors under one metal did beat that. These compounds, the ordered alloys and interface energies are unchecked. So these values are this method's, and aren't known to be a real contact's.", "properties": {}}, "notes": ["every interface is clean and at 0 K; the search lets the outer 3 to 4 Å of each crystal mix, which for a reactive metal can take up most or all of the contact, as that may be only 11 Å thick", "the search is short and can miss the lowest arrangement, and the barriers have no image lowering or band bending", "the k-mesh is shifted to leave out the zone's centre, so states at a band's very edge aren't sampled; a negative barrier means that the Fermi level lies in the band, and its size is rough", "VASP supplied the band edges' small steps from the k-mesh to the true extrema, and the spin–orbit shift", "the comparison with measurements above has no II–VI crystal; in a separate one, electron barriers on ZnS, ZnTe and CdTe were nearly 0.4 eV too low"], "caution": "Some of these results are doubtful; see the notes after them.", "electron_barrier_eV": 1.16, "hole_barrier_eV": 0.8, "hse06_band_gap_eV": 1.96, "interface_energy_J_per_m2": 1.19, "interface_energy_with_no_reservoir_J_per_m2": 1.64, "values_are": "means over the cells", "cells_without_a_result": 0, "barrier_standard_error_eV": 0.1, "barrier_standard_error_is": "from the 0.14 eV by which such a contact's cells usually scatter", "chemical_potentials_against_the_elements_eV": {"Zn": -0.57, "Te": -0.57, "Ti": -0.71, "Al": -0.36}, "cells": [{"contact_face": "(111)", "contact_strains_percent": [3.1, -1.3], "area_angstrom2": 105.8, "formula": "Al53Te53Ti29Zn46", "electron_barrier_eV": 1.12, "hole_barrier_eV": 0.84, "interface_energy_J_per_m2": 1.2, "rough_electron_barriers_at_the_semiconductors_upper_and_lower_faces_from_the_field_in_its_middle_eV": [1.28, 0.96], "k_mesh": [4, 2, 1], "largest_force_eV_per_angstrom": 0.073, "relaxation_settled": true, "thickest_mixed_layer_angstrom": 0.1, "contact_atoms": 82, "contact_atoms_over_3.6_angstrom_from_the_semiconductors": 47, "structure_from_the_learned_potential": {"lattice_angstrom": [[4.324, 6.115, 0.0], [-12.971, 6.115, 0.0], [2.87, -3.74, 39.725]], "species": ["Al", "Al", "Al", "Ti", "Ti", "Ti", "Al", "Al", "Al", "Al", "Al", "Al", "Al", "Al", "Ti", "Al", "Ti", "Ti", "Ti", "Ti", "Ti", "Al", "Te", "Al", "Te", "Te", "Te", "Te", "Te", "Te", "Te", "Te", "Zn", "Zn", "Zn", "Zn", "Zn", "Zn", "Zn", "Te", "Te", "Zn", "Te", "Te", "Te", "Te", "Te", "Te", "Zn", "Zn", "Zn", "Zn", "Te", "Te", "Te", "Te", "Zn", "Zn", "Zn", "Zn", "Te", "Te", "Te", "Te", "Zn", "Zn", "Zn", "Zn", "Te", "Te", "Te", "Te", "Zn", "Zn", "Zn", "Zn", "Te", "Te", "Te", "Te", "Zn", "Zn", "Zn", "Zn", "Te", "Te", "Te", "Te", "Zn", "Zn", "Zn", "Zn", "Zn", "Te", "Zn", "Zn", "Te", "Te", "Te", "Zn", "Zn", "Te", "Te", "Zn", "Te", "Zn", "Zn", "Te", "Zn", "Zn", "Te", "Zn", "Te", "Te", "Te", "Zn", "Te", "Te", "Te", "Te", "Zn", "Zn", "Al", "Ti", "Al", "Ti", "Al", "Ti", "Ti", "Al", "Ti", "Al", "Al", "Al", "Al", "Al", "Al", "Al", "Al", "Ti", "Ti", "Ti", "Al", "Al", "Al", "Ti", "Ti", "Ti", "Al", "Al", "Al", "Al", "Al", "Al", "Al", "Al", "Al", "Al", "Al", "Al", "Ti", "Ti", "Ti", "Ti", "Ti", "Ti", "Al", "Al", "Al", "Al", "Al", "Al", "Al", "Al", "Al", "Al", "Al", "Al", "Ti", "Ti", "Ti"], "cartesian_positions_angstrom": [[-5.761, 5.203, -15.71], [-0.012, 5.214, -15.743], [-7.207, 11.393, -15.617], [2.852, 5.067, -15.757], [-2.881, 5.027, -15.762], [-8.635, 5.02, -15.643], [-1.464, 2.915, -14.901], [1.372, 2.914, -14.839], [-2.869, 9.019, -14.807], [-8.606, 9.012, -14.786], [-5.773, 9.056, -14.724], [-4.369, 2.917, -14.775], [-9.983, 6.783, -13.94], [-4.396, 6.655, -13.904], [-1.509, 6.825, -13.944], [1.219, 6.786, -13.906], [-7.173, 6.86, -13.894], [-0.05, 0.862, -13.828], [-5.79, 4.404, -13.026], [-0.142, 4.409, -13.058], [-7.299, 10.598, -12.9], [-2.931, 4.593, -13.006], [2.836, 4.669, -12.921], [-8.593, 4.678, -12.786], [-1.737, 2.23, -11.995], [-2.716, 8.214, -11.892], [-6.444, 8.211, -11.743], [-11.207, 7.067, -11.671], [-4.349, 4.687, -10.005], [0.057, 4.67, -9.944], [-8.641, 4.79, -9.736], [-8.678, 10.627, -9.707], [2.112, 3.046, -9.57], [-2.144, 3.279, -9.496], [-6.527, 3.269, -9.472], [-6.417, 9.397, -9.337], [-4.309, 6.064, -7.632], [0.032, 6.089, -7.626], [-8.683, 12.177, -7.58], [-2.145, 7.606, -7.575], [-2.162, 1.536, -7.568], [-8.654, 6.173, -7.507], [-10.864, 7.594, -7.503], [-6.444, 7.599, -7.492], [-8.647, 4.586, -5.405], [-4.324, 4.586, -5.405], [-8.647, 10.701, -5.405], [0.0, 4.586, -5.405], [-6.486, 9.172, -5.405], [-6.486, 3.057, -5.405], [2.162, 3.057, -5.405], [-2.162, 3.057, -5.405], [-6.486, 7.643, -3.243], [-2.162, 7.643, -3.243], [-10.809, 7.643, -3.243], [-2.162, 1.529, -3.243], [-8.647, 6.115, -3.243], [-4.324, 6.115, -3.243], [-12.971, 6.115, -3.243], [0.0, 6.115, -3.243], [-8.647, 4.586, -1.081], [-4.324, 4.586, -1.081], [-8.647, 10.701, -1.081], [0.0, 4.586, -1.081], [-6.486, 9.172, -1.081], [-6.486, 3.057, -1.081], [-10.809, 9.172, -1.081], [-2.162, 3.057, -1.081], [-6.486, 7.643, 1.081], [-2.162, 7.643, 1.081], [-10.809, 7.643, 1.081], [-2.162, 1.529, 1.081], [-8.647, 6.115, 1.081], [-4.324, 6.115, 1.081], [-12.971, 6.115, 1.081], [0.0, 6.115, 1.081], [-8.647, 4.586, 3.243], [-4.324, 4.586, 3.243], [-8.647, 10.701, 3.243], [0.0, 4.586, 3.243], [-6.486, 9.172, 3.243], [-6.486, 3.057, 3.243], [-10.809, 9.172, 3.243], [-2.162, 3.057, 3.243], [-6.486, 7.643, 5.405], [-2.162, 7.643, 5.405], [-10.809, 7.643, 5.405], [-2.162, 1.529, 5.405], [-8.647, 6.115, 5.405], [-4.324, 6.115, 5.405], [-12.971, 6.115, 5.405], [0.0, 6.115, 5.405], [-6.518, 9.22, 7.496], [-8.65, 4.564, 7.522], [-2.133, 9.176, 7.531], [2.133, 3.103, 7.533], [-4.283, 4.548, 7.566], [-8.666, 10.733, 7.606], [-0.006, 4.626, 7.633], [-2.11, 2.966, 7.646], [-8.749, 6.204, 9.564], [-6.5, 7.574, 9.559], [-2.098, 7.56, 9.64], [-4.295, 6.104, 9.685], [-10.887, 7.702, 9.719], [4.228, 6.157, 9.79], [0.207, 6.177, 9.816], [-2.105, 1.691, 9.939], [-6.568, 3.192, 11.52], [-6.466, 9.174, 11.563], [-8.719, 4.654, 11.675], [-10.817, 9.186, 11.887], [-4.516, 4.78, 12.0], [-8.59, 10.641, 11.993], [0.237, 4.906, 12.296], [-2.28, 4.135, 13.112], [-1.429, 1.628, 13.74], [-2.582, 7.902, 13.794], [-6.084, 7.665, 13.903], [-10.675, 7.4, 13.953], [0.087, 7.814, 14.264], [-9.512, 5.004, 14.314], [-8.611, 11.518, 14.785], [-4.088, 5.676, 14.855], [-1.25, 5.498, 15.046], [1.524, 5.618, 15.002], [-7.078, 5.39, 15.076], [-4.171, 9.202, 15.829], [-9.96, 9.327, 15.867], [-7.059, 9.534, 15.812], [-2.7, 3.243, 15.876], [-5.529, 3.436, 15.865], [0.188, 3.393, 15.904], [-11.37, 7.1, 16.718], [-8.523, 7.157, 16.716], [-1.326, 1.07, 16.757], [0.171, 7.196, 16.811], [-5.614, 7.123, 16.821], [-2.762, 7.147, 16.838], [-8.569, 11.172, 17.62], [-1.31, 5.052, 17.735], [-7.068, 5.036, 17.748], [-9.947, 4.867, 17.593], [-4.185, 4.855, 17.687], [1.552, 4.864, 17.682], [0.099, 2.546, 18.529], [-7.069, 8.707, 18.511], [-1.332, 8.682, 18.551], [-9.984, 8.862, 18.574], [-4.213, 8.883, 18.611], [-2.778, 2.769, 18.622], [-11.458, 6.518, 19.446], [-5.673, 6.558, 19.513], [0.08, 6.558, 19.518], [2.958, 6.541, 19.48], [-8.566, 6.552, 19.447], [-2.802, 6.552, 19.525], [-1.377, 4.236, 20.408], [-8.591, 10.345, 20.347], [-7.134, 4.23, 20.398], [-5.696, 10.52, 20.408], [-4.258, 4.415, 20.464], [1.496, 4.405, 20.416], [-10.049, 8.047, 21.215], [-4.278, 8.06, 21.306], [-2.837, 1.95, 21.277], [-7.168, 8.25, 21.294], [-1.401, 8.236, 21.352], [0.038, 2.114, 21.298], [-8.624, 5.926, 22.176], [-2.856, 5.932, 22.26], [2.9, 5.908, 22.194], [-11.512, 5.91, 22.157], [-5.736, 5.935, 22.229], [0.02, 5.922, 22.216], [1.447, 3.585, 23.061], [-5.772, 9.702, 23.088], [-4.31, 3.593, 23.104], [-7.21, 3.824, 23.173], [-1.435, 3.794, 23.204], [-8.659, 9.891, 23.133]]}, "structure_relaxed_in_r2scan": {"lattice_angstrom": [[4.324, 6.115, 0.0], [-12.971, 6.115, 0.0], [2.883, -3.747, 39.757]], "species": ["Al", "Al", "Al", "Ti", "Ti", "Ti", "Al", "Al", "Al", "Al", "Al", "Al", "Al", "Al", "Ti", "Al", "Ti", "Ti", "Ti", "Ti", "Ti", "Al", "Te", "Al", "Te", "Te", "Te", "Te", "Te", "Te", "Te", "Te", "Zn", "Zn", "Zn", "Zn", "Zn", "Zn", "Zn", "Te", "Te", "Zn", "Te", "Te", "Te", "Te", "Te", "Te", "Zn", "Zn", "Zn", "Zn", "Te", "Te", "Te", "Te", "Zn", "Zn", "Zn", "Zn", "Te", "Te", "Te", "Te", "Zn", "Zn", "Zn", "Zn", "Te", "Te", "Te", "Te", "Zn", "Zn", "Zn", "Zn", "Te", "Te", "Te", "Te", "Zn", "Zn", "Zn", "Zn", "Te", "Te", "Te", "Te", "Zn", "Zn", "Zn", "Zn", "Zn", "Te", "Zn", "Zn", "Te", "Te", "Te", "Zn", "Zn", "Te", "Te", "Zn", "Te", "Zn", "Zn", "Te", "Zn", "Zn", "Te", "Zn", "Te", "Te", "Te", "Zn", "Te", "Te", "Te", "Te", "Zn", "Zn", "Al", "Ti", "Al", "Ti", "Al", "Ti", "Ti", "Al", "Ti", "Al", "Al", "Al", "Al", "Al", "Al", "Al", "Al", "Ti", "Ti", "Ti", "Al", "Al", "Al", "Ti", "Ti", "Ti", "Al", "Al", "Al", "Al", "Al", "Al", "Al", "Al", "Al", "Al", "Al", "Al", "Ti", "Ti", "Ti", "Ti", "Ti", "Ti", "Al", "Al", "Al", "Al", "Al", "Al", "Al", "Al", "Al", "Al", "Al", "Al", "Ti", "Ti", "Ti"], "cartesian_positions_angstrom": [[-5.764, 5.198, -15.735], [-0.009, 5.231, -15.776], [-7.231, 11.388, -15.668], [2.866, 5.077, -15.765], [-2.886, 5.029, -15.785], [-8.665, 5.011, -15.648], [-1.47, 2.928, -14.946], [1.363, 2.924, -14.868], [-2.905, 9.014, -14.852], [-8.644, 9.007, -14.853], [-5.792, 9.054, -14.755], [-4.362, 2.914, -14.83], [-10.026, 6.76, -14.006], [-4.404, 6.641, -13.928], [-1.51, 6.865, -13.964], [1.221, 6.806, -13.931], [-7.193, 6.866, -13.909], [-0.074, 0.874, -13.869], [-5.776, 4.358, -13.114], [-0.148, 4.437, -13.113], [-7.388, 10.583, -12.984], [-2.93, 4.608, -13.066], [2.782, 4.694, -12.945], [-8.555, 4.668, -12.841], [-1.725, 2.268, -12.01], [-2.621, 8.229, -11.87], [-6.353, 8.293, -11.825], [-11.162, 6.95, -11.703], [-4.354, 4.682, -9.946], [0.04, 4.697, -9.922], [-8.617, 4.794, -9.706], [-8.658, 10.594, -9.705], [2.09, 3.112, -9.505], [-2.157, 3.291, -9.485], [-6.515, 3.276, -9.419], [-6.366, 9.4, -9.313], [-4.299, 6.052, -7.635], [0.036, 6.094, -7.626], [-8.694, 12.166, -7.596], [-2.146, 7.594, -7.539], [-2.157, 1.536, -7.558], [-8.653, 6.178, -7.506], [-10.87, 7.589, -7.5], [-6.435, 7.59, -7.476], [-8.647, 4.586, -5.405], [-4.324, 4.586, -5.405], [-8.647, 10.701, -5.405], [0.0, 4.586, -5.405], [-6.486, 9.172, -5.405], [-6.486, 3.057, -5.405], [2.162, 3.057, -5.405], [-2.162, 3.057, -5.405], [-6.486, 7.643, -3.243], [-2.162, 7.643, -3.243], [-10.809, 7.643, -3.243], [-2.162, 1.529, -3.243], [-8.647, 6.115, -3.243], [-4.324, 6.115, -3.243], [-12.971, 6.115, -3.243], [0.0, 6.115, -3.243], [-8.647, 4.586, -1.081], [-4.324, 4.586, -1.081], [-8.647, 10.701, -1.081], [0.0, 4.586, -1.081], [-6.486, 9.172, -1.081], [-6.486, 3.057, -1.081], [-10.809, 9.172, -1.081], [-2.162, 3.057, -1.081], [-6.486, 7.643, 1.081], [-2.162, 7.643, 1.081], [-10.809, 7.643, 1.081], [-2.162, 1.529, 1.081], [-8.647, 6.115, 1.081], [-4.324, 6.115, 1.081], [-12.971, 6.115, 1.081], [0.0, 6.115, 1.081], [-8.647, 4.586, 3.243], [-4.324, 4.586, 3.243], [-8.647, 10.701, 3.243], [0.0, 4.586, 3.243], [-6.486, 9.172, 3.243], [-6.486, 3.057, 3.243], [-10.809, 9.172, 3.243], [-2.162, 3.057, 3.243], [-6.486, 7.643, 5.405], [-2.162, 7.643, 5.405], [-10.809, 7.643, 5.405], [-2.162, 1.529, 5.405], [-8.647, 6.115, 5.405], [-4.324, 6.115, 5.405], [-12.971, 6.115, 5.405], [0.0, 6.115, 5.405], [-6.519, 9.223, 7.503], [-8.649, 4.567, 7.507], [-2.129, 9.186, 7.535], [2.128, 3.113, 7.532], [-4.279, 4.557, 7.56], [-8.665, 10.736, 7.591], [-0.012, 4.629, 7.623], [-2.112, 2.969, 7.641], [-8.752, 6.204, 9.556], [-6.5, 7.577, 9.555], [-2.096, 7.583, 9.635], [-4.287, 6.116, 9.691], [-10.885, 7.706, 9.7], [4.227, 6.161, 9.774], [0.193, 6.171, 9.825], [-2.114, 1.681, 9.905], [-6.568, 3.224, 11.512], [-6.48, 9.217, 11.526], [-8.728, 4.675, 11.665], [-10.841, 9.23, 11.86], [-4.517, 4.798, 11.972], [-8.595, 10.671, 11.973], [0.204, 4.903, 12.281], [-2.32, 4.175, 13.153], [-1.55, 1.663, 13.71], [-2.573, 7.91, 13.778], [-6.115, 7.718, 13.915], [-10.729, 7.421, 13.964], [0.056, 7.788, 14.357], [-9.504, 5.031, 14.331], [-8.668, 11.49, 14.794], [-4.114, 5.729, 14.898], [-1.248, 5.531, 15.051], [1.539, 5.624, 15.096], [-7.041, 5.39, 15.063], [-4.163, 9.208, 15.835], [-9.983, 9.331, 15.903], [-7.043, 9.525, 15.85], [-2.693, 3.25, 15.907], [-5.498, 3.435, 15.877], [0.182, 3.413, 15.92], [-11.385, 7.088, 16.722], [-8.498, 7.15, 16.756], [-1.286, 1.072, 16.778], [0.172, 7.181, 16.849], [-5.605, 7.118, 16.845], [-2.734, 7.144, 16.861], [-8.553, 11.169, 17.642], [-1.305, 5.041, 17.752], [-7.06, 5.015, 17.748], [-9.938, 4.865, 17.593], [-4.172, 4.865, 17.701], [1.552, 4.867, 17.712], [0.123, 2.558, 18.535], [-7.057, 8.708, 18.518], [-1.304, 8.688, 18.569], [-9.983, 8.841, 18.596], [-4.204, 8.862, 18.619], [-2.771, 2.766, 18.644], [-11.445, 6.515, 19.457], [-5.662, 6.546, 19.517], [0.082, 6.554, 19.538], [2.967, 6.549, 19.489], [-8.555, 6.546, 19.461], [-2.802, 6.55, 19.536], [-1.372, 4.236, 20.42], [-8.582, 10.345, 20.345], [-7.136, 4.234, 20.399], [-5.682, 10.508, 20.4], [-4.261, 4.397, 20.474], [1.502, 4.404, 20.424], [-10.036, 8.041, 21.227], [-4.288, 8.058, 21.314], [-2.835, 1.945, 21.295], [-7.161, 8.24, 21.305], [-1.404, 8.223, 21.371], [0.047, 2.105, 21.308], [-8.625, 5.926, 22.189], [-2.868, 5.926, 22.261], [2.899, 5.912, 22.196], [-11.504, 5.913, 22.159], [-5.74, 5.918, 22.226], [0.016, 5.913, 22.231], [1.454, 3.592, 23.063], [-5.776, 9.711, 23.087], [-4.315, 3.594, 23.117], [-7.227, 3.813, 23.163], [-1.461, 3.783, 23.202], [-8.651, 9.895, 23.126]]}}, {"contact_face": "(130)", "contact_strains_percent": [2.7, 2.1], "area_angstrom2": 105.8, "formula": "Al51Te55Ti30Zn50", "electron_barrier_eV": 1.19, "hole_barrier_eV": 0.77, "interface_energy_J_per_m2": 1.18, "k_mesh": [4, 2, 1], "largest_force_eV_per_angstrom": 0.033, "relaxation_settled": true, "thickest_mixed_layer_angstrom": 0.0, "contact_atoms": 81, "contact_atoms_over_3.6_angstrom_from_the_semiconductors": 48, "structure_from_the_learned_potential": {"lattice_angstrom": [[8.647, 0.0, 0.0], [0.0, 12.229, 0.0], [-0.077, -4.612, 41.951]], "species": ["Al", "Al", "Al", "Ti", "Ti", "Ti", "Ti", "Ti", "Ti", "Al", "Al", "Al", "Al", "Al", "Al", "Al", "Al", "Al", "Ti", "Ti", "Ti", "Ti", "Ti", "Ti", "Al", "Al", "Al", "Zn", "Te", "Zn", "Te", "Zn", "Te", "Te", "Te", "Te", "Te", "Te", "Zn", "Te", "Zn", "Zn", "Zn", "Zn", "Te", "Te", "Zn", "Zn", "Te", "Te", "Zn", "Zn", "Te", "Zn", "Te", "Te", "Zn", "Zn", "Te", "Te", "Te", "Te", "Te", "Zn", "Zn", "Zn", "Zn", "Te", "Te", "Te", "Te", "Zn", "Zn", "Zn", "Zn", "Te", "Te", "Te", "Te", "Zn", "Zn", "Zn", "Zn", "Te", "Te", "Te", "Te", "Zn", "Zn", "Zn", "Zn", "Te", "Te", "Te", "Te", "Zn", "Zn", "Zn", "Zn", "Te", "Te", "Te", "Te", "Zn", "Zn", "Zn", "Zn", "Te", "Te", "Te", "Zn", "Zn", "Zn", "Te", "Zn", "Zn", "Zn", "Zn", "Zn", "Te", "Te", "Te", "Te", "Te", "Te", "Te", "Te", "Te", "Te", "Zn", "Zn", "Zn", "Ti", "Al", "Al", "Ti", "Ti", "Al", "Ti", "Ti", "Ti", "Al", "Al", "Al", "Al", "Al", "Al", "Al", "Al", "Al", "Ti", "Ti", "Ti", "Ti", "Ti", "Ti", "Al", "Al", "Al", "Al", "Al", "Al", "Al", "Al", "Al", "Al", "Al", "Al", "Ti", "Ti", "Ti", "Al", "Al", "Al", "Ti", "Ti", "Ti", "Al", "Al", "Al", "Al", "Al", "Al", "Al", "Al", "Al"], "cartesian_positions_angstrom": [[2.778, 2.09, -18.9], [2.779, 10.219, -18.908], [2.788, 6.154, -18.888], [8.65, 6.163, -18.964], [8.643, 2.087, -18.943], [8.652, 10.242, -18.94], [5.55, 2.074, -18.768], [5.557, 10.231, -18.77], [5.554, 6.15, -18.74], [4.161, 12.26, -17.58], [7.118, 8.188, -17.561], [7.104, 12.283, -17.517], [1.212, 12.306, -17.524], [4.168, 8.212, -17.516], [7.111, 4.144, -17.535], [4.163, 4.084, -17.462], [1.279, 4.097, -17.417], [1.267, 8.198, -17.432], [2.688, 10.39, -16.193], [2.769, 1.938, -16.164], [2.785, 6.129, -16.189], [8.371, 10.192, -16.124], [8.337, 2.202, -16.064], [8.397, 6.147, -16.113], [5.666, 1.959, -16.07], [5.704, 10.264, -15.998], [5.691, 6.145, -15.958], [1.106, 8.184, -14.764], [3.943, 8.358, -14.682], [7.085, 8.185, -14.675], [0.708, 12.252, -14.603], [6.59, 3.022, -14.015], [4.263, 12.162, -14.524], [4.158, 4.488, -14.19], [0.22, 4.409, -14.057], [6.486, 7.487, -12.03], [6.539, 1.651, -11.76], [1.969, 7.541, -11.954], [4.197, 6.078, -11.888], [2.276, 1.905, -11.828], [8.582, 5.916, -11.729], [4.278, 0.29, -11.702], [0.214, 0.38, -11.7], [6.497, 9.131, -9.906], [4.306, 10.651, -9.859], [8.648, 10.722, -9.863], [2.115, 9.124, -9.826], [6.465, 3.108, -9.564], [4.334, 4.648, -9.662], [8.651, 4.538, -9.544], [2.211, 3.093, -9.541], [4.319, 12.142, -7.614], [6.495, 7.718, -7.621], [8.639, 12.177, -7.6], [2.165, 7.687, -7.587], [6.464, 1.464, -7.528], [4.344, 6.181, -7.522], [8.642, 6.187, -7.503], [2.169, 1.456, -7.514], [0.0, 10.701, -5.405], [0.0, 4.586, -5.405], [4.324, 10.701, -5.405], [4.324, 4.586, -5.405], [2.162, 3.057, -5.405], [2.162, 9.172, -5.405], [6.486, 3.057, -5.405], [6.486, 9.172, -5.405], [2.162, 1.529, -3.243], [2.162, 7.643, -3.243], [6.486, 1.529, -3.243], [6.486, 7.643, -3.243], [4.324, 6.115, -3.243], [4.324, 0.0, -3.243], [0.0, 6.115, -3.243], [0.0, 0.0, -3.243], [4.324, 4.586, -1.081], [4.324, 10.701, -1.081], [0.0, 4.586, -1.081], [0.0, 10.701, -1.081], [6.486, 9.172, -1.081], [6.486, 3.057, -1.081], [2.162, 9.172, -1.081], [2.162, 3.057, -1.081], [6.486, 7.643, 1.081], [6.486, 1.529, 1.081], [2.162, 7.643, 1.081], [2.162, 1.529, 1.081], [0.0, 0.0, 1.081], [0.0, 6.115, 1.081], [4.324, 0.0, 1.081], [4.324, 6.115, 1.081], [0.0, 10.701, 3.243], [0.0, 4.586, 3.243], [4.324, 10.701, 3.243], [4.324, 4.586, 3.243], [2.162, 3.057, 3.243], [2.162, 9.172, 3.243], [6.486, 3.057, 3.243], [6.486, 9.172, 3.243], [2.162, 1.529, 5.405], [2.162, 7.643, 5.405], [6.486, 1.529, 5.405], [6.486, 7.643, 5.405], [4.324, 6.115, 5.405], [4.324, 0.0, 5.405], [0.0, 6.115, 5.405], [0.0, 0.0, 5.405], [4.344, 4.543, 7.525], [8.65, 4.534, 7.525], [4.303, 10.662, 7.546], [6.513, 9.203, 7.555], [2.182, 3.024, 7.581], [2.099, 9.152, 7.627], [8.65, 10.754, 7.64], [6.51, 2.973, 7.638], [8.58, 6.525, 9.149], [4.238, 6.54, 9.151], [4.39, 0.369, 9.266], [0.098, 0.197, 9.734], [6.418, 7.771, 9.765], [2.26, 1.689, 9.807], [6.536, 1.623, 9.886], [2.076, 7.736, 9.923], [0.626, 11.724, 12.479], [1.756, 3.556, 12.976], [4.476, 11.686, 13.023], [4.404, 7.652, 13.109], [7.029, 3.578, 13.17], [7.662, 7.63, 13.22], [1.698, 7.698, 13.557], [7.028, 11.739, 13.634], [4.401, 3.58, 13.647], [0.199, 1.557, 14.565], [3.02, 1.512, 14.622], [2.894, 9.762, 14.634], [0.19, 9.802, 14.659], [0.249, 5.488, 14.673], [2.983, 5.621, 14.644], [5.757, 9.597, 14.834], [5.794, 5.718, 14.845], [5.759, 1.547, 14.932], [7.304, 11.74, 16.111], [7.328, 7.657, 16.121], [7.305, 3.583, 16.122], [1.416, 11.757, 16.151], [4.358, 7.675, 16.179], [4.397, 11.727, 16.189], [4.389, 3.586, 16.193], [1.426, 7.665, 16.186], [1.429, 3.554, 16.225], [2.965, 1.527, 17.381], [2.997, 9.713, 17.385], [2.979, 5.627, 17.392], [8.536, 5.625, 17.55], [8.539, 1.55, 17.586], [8.535, 9.685, 17.573], [5.769, 9.706, 17.548], [5.751, 5.62, 17.552], [5.751, 1.546, 17.585], [1.452, 11.737, 18.828], [1.447, 3.579, 18.864], [1.455, 7.66, 18.841], [7.161, 11.737, 18.924], [7.157, 3.586, 18.926], [7.16, 7.661, 18.934], [4.211, 11.735, 18.966], [4.205, 3.581, 18.963], [4.211, 7.663, 18.948], [5.768, 1.538, 20.255], [5.769, 5.623, 20.241], [5.771, 9.7, 20.244], [8.558, 1.546, 20.293], [8.556, 5.623, 20.29], [8.557, 9.701, 20.293], [2.696, 1.538, 20.361], [2.696, 5.617, 20.348], [2.693, 9.703, 20.336], [4.244, 11.73, 21.658], [4.254, 3.579, 21.637], [4.249, 7.661, 21.618], [1.314, 11.736, 21.683], [1.31, 3.582, 21.679], [1.309, 7.666, 21.646], [7.008, 11.736, 21.748], [7.013, 3.585, 21.728], [7.007, 7.664, 21.752]]}, "structure_relaxed_in_r2scan": {"lattice_angstrom": [[8.647, 0.0, 0.0], [0.0, 12.229, 0.0], [-0.083, -4.601, 42.009]], "species": ["Al", "Al", "Al", "Ti", "Ti", "Ti", "Ti", "Ti", "Ti", "Al", "Al", "Al", "Al", "Al", "Al", "Al", "Al", "Al", "Ti", "Ti", "Ti", "Ti", "Ti", "Ti", "Al", "Al", "Al", "Zn", "Te", "Zn", "Te", "Zn", "Te", "Te", "Te", "Te", "Te", "Te", "Zn", "Te", "Zn", "Zn", "Zn", "Zn", "Te", "Te", "Zn", "Zn", "Te", "Te", "Zn", "Zn", "Te", "Zn", "Te", "Te", "Zn", "Zn", "Te", "Te", "Te", "Te", "Te", "Zn", "Zn", "Zn", "Zn", "Te", "Te", "Te", "Te", "Zn", "Zn", "Zn", "Zn", "Te", "Te", "Te", "Te", "Zn", "Zn", "Zn", "Zn", "Te", "Te", "Te", "Te", "Zn", "Zn", "Zn", "Zn", "Te", "Te", "Te", "Te", "Zn", "Zn", "Zn", "Zn", "Te", "Te", "Te", "Te", "Zn", "Zn", "Zn", "Zn", "Te", "Te", "Te", "Zn", "Zn", "Zn", "Te", "Zn", "Zn", "Zn", "Zn", "Zn", "Te", "Te", "Te", "Te", "Te", "Te", "Te", "Te", "Te", "Te", "Zn", "Zn", "Zn", "Ti", "Al", "Al", "Ti", "Ti", "Al", "Ti", "Ti", "Ti", "Al", "Al", "Al", "Al", "Al", "Al", "Al", "Al", "Al", "Ti", "Ti", "Ti", "Ti", "Ti", "Ti", "Al", "Al", "Al", "Al", "Al", "Al", "Al", "Al", "Al", "Al", "Al", "Al", "Ti", "Ti", "Ti", "Al", "Al", "Al", "Ti", "Ti", "Ti", "Al", "Al", "Al", "Al", "Al", "Al", "Al", "Al", "Al"], "cartesian_positions_angstrom": [[2.796, 2.078, -18.957], [2.788, 10.209, -18.955], [2.781, 6.13, -18.909], [8.654, 6.141, -19.004], [8.666, 2.071, -18.995], [8.676, 10.24, -18.992], [5.576, 2.06, -18.834], [5.568, 10.22, -18.812], [5.556, 6.142, -18.781], [4.186, 12.243, -17.63], [7.127, 8.178, -17.596], [7.107, 12.264, -17.566], [1.217, 12.28, -17.599], [4.157, 8.199, -17.526], [7.118, 4.14, -17.58], [4.165, 4.066, -17.49], [1.285, 4.064, -17.45], [1.258, 8.191, -17.467], [2.713, 10.396, -16.258], [2.793, 1.895, -16.267], [2.774, 6.117, -16.204], [8.357, 10.169, -16.164], [8.336, 2.211, -16.146], [8.403, 6.139, -16.156], [5.643, 1.966, -16.117], [5.675, 10.256, -16.05], [5.658, 6.145, -15.995], [1.109, 8.208, -14.821], [3.894, 8.394, -14.673], [7.068, 8.228, -14.706], [0.835, 12.264, -14.79], [6.662, 3.045, -14.086], [4.341, 12.181, -14.552], [4.222, 4.538, -14.172], [0.279, 4.502, -14.056], [6.476, 7.53, -12.033], [6.521, 1.668, -11.789], [1.971, 7.57, -11.929], [4.204, 6.123, -11.891], [2.219, 1.843, -11.852], [8.561, 5.949, -11.758], [4.269, 0.286, -11.69], [0.145, 0.442, -11.397], [6.468, 9.105, -9.896], [4.307, 10.656, -9.842], [8.63, 10.673, -9.769], [2.133, 9.114, -9.811], [6.453, 3.117, -9.586], [4.316, 4.642, -9.68], [8.642, 4.549, -9.572], [2.195, 3.086, -9.576], [4.313, 12.154, -7.611], [6.484, 7.703, -7.609], [8.63, 12.202, -7.571], [2.164, 7.678, -7.574], [6.455, 1.48, -7.533], [4.336, 6.166, -7.535], [8.637, 6.18, -7.517], [2.165, 1.47, -7.518], [0.0, 10.701, -5.405], [0.0, 4.586, -5.405], [4.324, 10.701, -5.405], [4.324, 4.586, -5.405], [2.162, 3.057, -5.405], [2.162, 9.172, -5.405], [6.486, 3.057, -5.405], [6.486, 9.172, -5.405], [2.162, 1.529, -3.243], [2.162, 7.643, -3.243], [6.486, 1.529, -3.243], [6.486, 7.643, -3.243], [4.324, 6.115, -3.243], [4.324, 0.0, -3.243], [0.0, 6.115, -3.243], [0.0, 0.0, -3.243], [4.324, 4.586, -1.081], [4.324, 10.701, -1.081], [0.0, 4.586, -1.081], [0.0, 10.701, -1.081], [6.486, 9.172, -1.081], [6.486, 3.057, -1.081], [2.162, 9.172, -1.081], [2.162, 3.057, -1.081], [6.486, 7.643, 1.081], [6.486, 1.529, 1.081], [2.162, 7.643, 1.081], [2.162, 1.529, 1.081], [0.0, 0.0, 1.081], [0.0, 6.115, 1.081], [4.324, 0.0, 1.081], [4.324, 6.115, 1.081], [0.0, 10.701, 3.243], [0.0, 4.586, 3.243], [4.324, 10.701, 3.243], [4.324, 4.586, 3.243], [2.162, 3.057, 3.243], [2.162, 9.172, 3.243], [6.486, 3.057, 3.243], [6.486, 9.172, 3.243], [2.162, 1.529, 5.405], [2.162, 7.643, 5.405], [6.486, 1.529, 5.405], [6.486, 7.643, 5.405], [4.324, 6.115, 5.405], [4.324, 0.0, 5.405], [0.0, 6.115, 5.405], [0.0, 0.0, 5.405], [4.345, 4.545, 7.521], [8.653, 4.532, 7.519], [4.317, 10.656, 7.537], [6.521, 9.187, 7.57], [2.183, 3.021, 7.586], [2.108, 9.157, 7.617], [8.652, 10.748, 7.629], [6.509, 2.974, 7.642], [8.596, 6.525, 9.139], [4.26, 6.542, 9.144], [4.396, 0.376, 9.234], [0.083, 0.238, 9.673], [6.437, 7.769, 9.787], [2.26, 1.679, 9.8], [6.529, 1.646, 9.894], [2.096, 7.748, 9.874], [0.629, 11.707, 12.489], [1.747, 3.628, 12.968], [4.513, 11.707, 13.037], [4.341, 7.643, 13.118], [7.015, 3.565, 13.287], [7.671, 7.615, 13.293], [1.686, 7.689, 13.668], [7.037, 11.751, 13.647], [4.357, 3.587, 13.674], [0.197, 1.58, 14.544], [2.996, 1.514, 14.644], [2.873, 9.77, 14.665], [0.175, 9.827, 14.665], [0.276, 5.445, 14.672], [2.986, 5.622, 14.704], [5.733, 9.574, 14.852], [5.748, 5.758, 14.855], [5.73, 1.519, 14.946], [7.301, 11.744, 16.115], [7.303, 7.64, 16.14], [7.302, 3.588, 16.123], [1.404, 11.776, 16.154], [4.327, 7.678, 16.203], [4.384, 11.717, 16.201], [4.385, 3.582, 16.213], [1.391, 7.649, 16.223], [1.44, 3.549, 16.252], [2.968, 1.522, 17.417], [2.97, 9.721, 17.425], [2.978, 5.619, 17.446], [8.521, 5.608, 17.582], [8.524, 1.563, 17.605], [8.508, 9.684, 17.584], [5.753, 9.691, 17.56], [5.754, 5.629, 17.554], [5.755, 1.534, 17.592], [1.436, 11.743, 18.84], [1.434, 3.571, 18.886], [1.45, 7.66, 18.863], [7.158, 11.737, 18.924], [7.153, 3.58, 18.945], [7.151, 7.658, 18.952], [4.211, 11.739, 18.992], [4.21, 3.574, 18.991], [4.216, 7.662, 18.981], [5.777, 1.533, 20.258], [5.782, 5.619, 20.237], [5.781, 9.704, 20.262], [8.562, 1.541, 20.316], [8.554, 5.613, 20.305], [8.556, 9.705, 20.301], [2.693, 1.535, 20.392], [2.683, 5.613, 20.368], [2.685, 9.709, 20.359], [4.243, 11.736, 21.669], [4.245, 3.579, 21.657], [4.25, 7.65, 21.62], [1.318, 11.734, 21.706], [1.314, 3.575, 21.712], [1.307, 7.661, 21.646], [7.016, 11.741, 21.761], [7.014, 3.581, 21.755], [7.007, 7.659, 21.763]]}}], "notes_on_the_results": {"notes": ["in cells 1 and 2 the two interfaces together are rich in the semiconductor's anions, as the search could choose among a face's endings and add atoms; a real contact with fewer to draw on could have another barrier", "the search could add or remove atoms at the chemical potentials given, as if from a reservoir, and the interface energy includes what that gained; had the two crystals been their only source, with pure elements left over, the same cells would give 1.64 J/m², or less if those elements reacted in turn", "the calculated gap is 0.2 to 0.4 eV narrower than the measured one"]}, "run_times": ["structure search with the learned potential PET-MAD, 2 runs (181 to 186 atoms): 1,115 to 1,143 s each on 16 vCPUs (AMD EPYC).", "r²SCAN relaxation in our DFT code (181 atoms): 240 s on 16 vCPUs (AMD EPYC).", "r²SCAN single point in our DFT code (181 atoms): 279 s on 60 vCPUs (Intel Xeon).", "r²SCAN relaxation in our DFT code (186 atoms): 475 s on 60 vCPUs (AMD EPYC).", "r²SCAN single point in our DFT code (186 atoms): 126 s on 60 vCPUs (AMD EPYC)."]}